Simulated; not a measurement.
{"formula": "BaRuIn3", "space_group": "Pm-3m", "property": "relaxed structure and formation energy", "method": {"name": "r²SCAN", "program": "dft", "known_error": "On alloys and other crystals with few anions or none in our tests, it missed measured formation enthalpies by 0.05 eV per atom and volumes by 1.5% on average. Its competing phases and elements may have used any of our builds. Put on one zero, their energies agreed within 0.13 meV per atom in nine of ten, but about one magnetic run in fifty ended in another state."}, "notes": ["A learned potential took the relaxation's first steps, and DFT finished it. No distortion of lower symmetry was looked for, except any that an order of spins or orbitals brings, so the crystal may be unstable against one.", "The hull is built from a list of measured and predicted phases of these elements, in the same method. Most of those were relaxed by a learned potential and then loosely by DFT, which in a few left the potential's cell as it was.", "In our tests the cohesive energies of 22 transition metals missed by 0.4 eV per atom on average, and a compound carries its elements' errors in proportion.", "The states at the Fermi level are averaged over about 0.1 eV.", "The formation energy is relative to bcc Ba, hcp Ru and tetragonal In.", "Our list of phases has no other structure of this formula, so none was compared."], "caution": "Some of these results are doubtful; see the notes after them.", "values": {"formation_energy_eV_per_atom": -0.394, "energy_above_hull_meV_per_atom": 63, "cohesive_energy_eV_per_atom": 3.5, "band_gap_eV": 0.0, "states_at_fermi_level_per_eV_per_atom": 0.55, "unenhanced_sommerfeld_coefficient_mJ_per_K2_per_mol_of_atoms": 1.31, "density_g_per_cm3": 6.94, "volume_Å3_per_atom": 27.89, "magnetic_order": "ferromagnetic", "kind_of_order_is_decided_in_this_method": true, "net_moment_μB_per_formula_unit": 0.53, "dimensions_of_bonding": 3, "is_polar": false, "nearest_neighbours_Å": {"Ru–In": 2.59, "Ba–In": 3.67}, "neighbours": {"Ba": "12 In at 3.67 Å [cuboctahedron]", "Ru": "6 In at 2.59 Å [octahedron]", "In": "2 Ru at 2.59 Å (180° apart), 4 Ba at 3.67 Å and 8 In at 3.67 Å"}, "lowest_mixture_of_other_formulas": [{"formula": "BaIn2", "space_group": "Imma", "share_of_atoms": 0.6, "formation_energy_eV_per_atom": -0.655, "structure_is_from": "the Materials Project"}, {"formula": "RuIn3", "space_group": "P4_2/mnm", "share_of_atoms": 0.267, "formation_energy_eV_per_atom": -0.243, "structure_is_from": "the Materials Project"}, {"formula": "Ru", "share_of_atoms": 0.133}], "energy_above_that_mixture_meV_per_atom": 63}, "structure": {"cell": {"a": 5.186}, "sites": [["Ba", "1a", 0, 0, 0], ["Ru", "1b", 0.5, 0.5, 0.5], ["In", "3c", 0, 0.5, 0.5]], "relaxed_in": "r²SCAN", "before_relaxation": {"source": "a calculated one from the Alexandria database", "space_group": "Pm-3m", "cell": {"a": 5.223}, "sites": [["Ba", "1a", 0, 0, 0], ["Ru", "1b", 0.5, 0.5, 0.5], ["In", "3c", 0, 0.5, 0.5]]}}, "notes_on_the_results": {"notes": ["DFT often gives a metal weak moments that the real one lacks, so this one's may not be real."]}, "run_times": {"relaxation_and_ground_state": ["The learned potential PET-MAD, first guess at the structure, which DFT may not use (5 atoms): 10 s on 4 vCPUs (Intel Xeon).", "r²SCAN single point, 8 runs: from 6 s (5 atoms, 54 k-points, spin-polarised) to 15 s (10 atoms, 128 k-points, spin-polarised, light settings) on 4 vCPUs (AMD EPYC), summing to 74 s.", "r²SCAN single point (20 atoms, 64 k-points, spin-polarised, light settings): 25 s on 16 vCPUs (AMD EPYC).", "r²SCAN relaxation (5 atoms, 7×7×7 k-mesh, spin-polarised, 3 steps): 11 s on 4 vCPUs (AMD EPYC).", "r²SCAN single point with band energies (5 atoms, 686 k-points, bands at 78 k-points, spin-polarised): 20 s on 4 vCPUs (AMD EPYC).", "Together these used 14 vCPU-minutes."]}}